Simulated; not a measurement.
{"formula": "NaGaCl3", "space_group": "P2_1/c", "property": "electric field gradients and quadrupole couplings", "method": {"name": "r²SCAN+rVV10", "program": "dft", "known_error": "In our tests on 74 crystals, 83 quadrupole couplings of various elements lay typically 10% from the measured ones, and within 25% four times in five, though small ones can be far off."}, "notes": ["The gradients are for atoms at rest. Vzz is the tensor's principal value of largest size. A coupling is the size of eQVzz/h, for the isotope's tabulated quadrupole moment Q (Stone, IAEA, INDC(NDS)-0833, 2021). A site's number counts its element's sites in the structure's order.", "The remaining notes are on the crystal's structure and ground state.", "The gap of a halide in r²SCAN+rVV10 is typically 25 to 35% too narrow, by our tests."], "structure": {"cell": {"a": 7.15, "b": 5.932, "c": 13.219, "beta": 111.38}, "sites": [["Na", "4e", 0.1889, 0.061, 0.1613], ["Ga", "4e", 0.3596, 0.5837, 0.4305], ["Cl", "4e", 0.1401, 0.1541, 0.8151], ["Cl", "4e", 0.1522, 0.7673, 0.4945], ["Cl", "4e", 0.4652, 0.6855, 0.8277]], "relaxed_in": "r²SCAN+rVV10", "starting_structure": "a calculated one from the Open Quantum Materials Database"}, "values": {"sites": {"Na": {"Vzz_1e21_V_per_m2": -0.29, "asymmetry": 0.7, "isotope": "23Na", "quadrupole_coupling_size_MHz": 0.732, "highest_NQR_line_MHz": 0.394}, "Ga": {"Vzz_1e21_V_per_m2": -9.73, "asymmetry": 0.23, "isotope": "69Ga", "quadrupole_coupling_size_MHz": 40.2, "highest_NQR_line_MHz": 20.3}, "Cl1": {"Vzz_1e21_V_per_m2": 14.2, "asymmetry": 0.26, "Vzz_axis": "towards a neighbouring Ga", "isotope": "35Cl", "quadrupole_coupling_size_MHz": 28.1, "highest_NQR_line_MHz": 14.2}, "Cl2": {"Vzz_1e21_V_per_m2": 13.6, "asymmetry": 0.1, "Vzz_axis": "towards a neighbouring Ga", "isotope": "35Cl", "quadrupole_coupling_size_MHz": 26.8, "highest_NQR_line_MHz": 13.4}, "Cl3": {"Vzz_1e21_V_per_m2": 13.7, "asymmetry": 0.32, "Vzz_axis": "towards a neighbouring Ga", "isotope": "35Cl", "quadrupole_coupling_size_MHz": 27.0, "highest_NQR_line_MHz": 13.7}}}, "ground_state": {"method": "r²SCAN+rVV10", "program": "dft", "energy_above_hull_meV_per_atom": 17, "magnetic_order": "none"}, "notes_on_the_results": {"notes": ["By Löwdin's projections, Cl1's p orbital along the axis of Vzz holds 1.66 electrons, and the two across it 1.92 each on average; Cl2's p orbital along the axis of Vzz holds 1.65 electrons, and the two across it 1.91 each on average; Cl3's p orbital along the axis of Vzz holds 1.66 electrons, and the two across it 1.92 each on average. These counts move charge from anions to cations, so they compare only between sites with like neighbours, and to about 0.03 electron. In our tests such counts followed large changes of a gradient, but not always those of about 10%.", "The remaining notes are on the crystal's structure and ground state.", "The crystal lies 17 meV per atom above another structure of this formula, one built by analogy with a form of LiGaBr₃, in space group P2_1/m."]}, "run_times": {"this_property": ["r²SCAN+rVV10 single point with electric field gradients (20 atoms, 90 k-points): 14 s on 16 vCPUs (Intel Xeon).", "r²SCAN+rVV10 single point (20 atoms, 90 k-points): 13 s on 16 vCPUs (AMD EPYC).", "Together these used 7.2 vCPU-minutes."]}}